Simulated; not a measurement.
{"formula": "Sc2Cr2O7", "space_group": "C2/m", "property": "altermagnetism and spin splitting", "method": {"name": "r²SCAN+U (U = 1 eV on Cr)", "program": "dft", "known_error": "Its classing of a given order agreed with a second analysis for all 137 antiferromagnets in our tests, so it is as sure as the calculated order and structure."}, "notes": ["These values belong to the calculated collinear order, which may well not be the real one, and another order would have others.", "In the calculated order, spins are parallel out to 3.08 Å, and opposed in all of the Cr–Cr pairs at 3.52 Å and in half at 4.58 Å. The real crystal's pattern can be another.", "The remaining notes are on the crystal's structure and ground state.", "In our tests on oxides, the gap in r²SCAN with a U missed measured ones by 0.5 eV on average, and was about as often too wide as too narrow.", "r²SCAN+U can choose the wrong magnetic order, or give one to a crystal that really has none."], "structure": {"cell": {"a": 6.26, "b": 8.903, "c": 5.022, "beta": 100.47}, "sites": [["Sc", "4g", 0, 0.3115, 0], ["Cr", "4i", 0.2535, 0, 0.3944], ["O", "2c", 0, 0, 0.5], ["O", "4i", 0.4302, 0, 0.7264], ["O", "8j", 0.2291, 0.1686, 0.2021]], "relaxed_in": "r²SCAN+U (U = 1 eV on Cr)", "starting_structure": "a calculated one from the Alexandria database"}, "values": {"is_altermagnet": false, "largest_spin_moment_within_a_sphere_μB": 1.49}, "ground_state": {"method": "r²SCAN+U", "program": "dft", "energy_above_hull_meV_per_atom": 71, "magnetic_order": "antiferromagnetic"}, "notes_on_the_results": {"notes": ["It isn't an altermagnet, since a translation takes one spin's atoms to the other's, which makes the two spins' bands the same at every k-point. None of the orders that were searched is one."]}}